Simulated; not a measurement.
{"formula": "LaY3Mg4", "space_group": "P4/mmm", "property": "Bader charges", "method": {"name": "r²SCAN, with Bader's analysis of the density", "program": "our DFT code", "known_error": "In our tests on over 100 crystals, our DFT code's and VASP's mean charges of an element differed by 0.01 e in the median, and by about 0.3 e at most, in perchlorates, where our DFT code's match a calculation with all the electrons."}, "notes": ["Sites are numbered by element in the order of the structure's list, and are given only where an element's atoms differ by 0.05 e or more.", "A Bader charge is not an oxidation state: in a salt it's usually smaller, and in an alloy it also counts how the atoms share the space.", "Our own script averages the atoms' charges, and gives any maximum of the density on a bond between two like atoms of a non-metal or metalloid to those atoms.", "Electrons between the atoms, as in an electride, count as an atom's unless the density has a maximum there."], "caution": "The crystal's structure or ground state is in some doubt; see the notes after the results.", "values": {"mean_charges_e": {"La": 0.55, "Y": 0.96, "Mg": -0.85}, "charges_of_unlike_sites_e": {"Y1": 0.91, "Y2": 1.0, "Y3": 0.96}, "mean_basin_volumes_Å3": {"La": 32.3, "Y": 24.5, "Mg": 30.7}}, "structure": {"cell": {"a": 5.435, "c": 7.75}, "sites": [["La", "1a", 0, 0, 0], ["Y", "1b", 0, 0, 0.5], ["Y", "1c", 0.5, 0.5, 0], ["Y", "1d", 0.5, 0.5, 0.5], ["Mg", "4i", 0, 0.5, 0.2584]], "relaxed_in": "r²SCAN", "starting_structure": "a calculated one from the Alexandria database"}, "ground_state": {"method": "r²SCAN", "program": "our DFT code", "energy_above_hull_meV_per_atom": 6, "magnetic_order": "ferrimagnetic"}, "notes_on_the_results": {"notes": ["The remaining notes are on the crystal's structure and ground state.", "Only some starts reach its moments, and DFT often gives such a metal moments that the real one lacks, so this one's may not be real."]}, "run_times": {"this_property": ["Our DFT code, r²SCAN single point with Bader charges, 2 runs (16 atoms, 200 k-points, spin-polarised): 52 s to 1.9 min each on 16 vCPUs (AMD EPYC)."]}}